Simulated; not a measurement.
{"material": "amorphous SiO₂/largely crystalline HfO₂ with an oxide layer of Ac", "family": "dipole layers between amorphous silica and largely crystalline hafnia", "design": {"dopant": "Ac", "codopant": null, "share": 50}, "added_cations_1e14_per_cm2": {"Ac": 7.26}, "method": "Learned potentials made this structure. NEP89 quenched the two films, and PET-MAD relaxed them, and then, with every mass set to 25 u, melted the middle of the stack at 5000 K, held it at 3200 K for 4.5 ps, cooled it to 1400 K in 9 ps and then to 100 K, and relaxed it. r²SCAN at 500 eV (PAW, Γ point, dipole correction) then relaxed it for up to 12 steps, towards 0.12 eV/Å. Atoms tagged 0 stayed where the potentials put them, and those tagged 2 moved as one body. The undoped stacks' and crystalline oxides' values were calculated beforehand in the DFT code, with the same PAW files. A threshold shift is the vacuum step of a blank, which is the same stack with a layer of HfO₂, less this stack's.", "check_against_measurements": "This method missed its check: for six elements, differences between mean shifts were 0.32 V off, where 0.25 was allowed and predicting no change gives 0.44. That supports a large change's direction, and not its size. The other quantities are unchecked. No measured shift was compared for Ac.", "limits": "There is no silicon channel, gate metal or fixed charge, and the layer was put at the interface by hand. The potentials have no explicit long-range electrostatics. PET-MAD's energies favour large dipoles more than r²SCAN's do, so it probably exaggerates differences between layers. The slab's free faces can set its gap. The melt's height is fixed by an assumed volume for each oxide, which the added thickness mostly repeats.", "note": "This is one small glass. Its step scatters from glass to glass by 0.6 to 1.2 V, depending on the layer, so only the mean of many is a prediction. A state's shares are as the DFT code divides it among the atoms, and another division would give other shares.", "zero_of_the_shifts": "The blank only adds HfO₂ to HfO₂, which should shift nothing, yet its vacuum step lies 0.26 ± 0.05 V from that of the stack with no layer, for an unknown cause. So the zero of these shifts is unsure by about that much, and those from the blank were mostly more negative than the measured ones.", "threshold_shift_of_all_cells_V": {"mean": -0.705, "standard_error": 0.076, "cells": 128, "mean_from_the_stack_with_no_layer": -0.44}, "r2SCAN": {"vacuum_step_hafnia_less_silica_eV": -0.841, "slab_gap_eV": 3.855, "highest_filled_state_shares": {"Si": 0.0, "O": 0.94, "Hf": 0.05, "Ac": 0.01}, "lowest_empty_state_shares": {"Si": 0.0, "O": 0.44, "Hf": 0.56, "Ac": 0.0}, "threshold_shift_V": -0.532, "largest_force_left_eV_per_angstrom": 0.099, "dopants": {"Ac": {"effective_coordination_number": 5.9, "oxygen_bond_angstrom": 2.535, "share_of_its_oxygens_on_Si": 0.49, "share_of_its_oxygens_on_Hf": 0.57}}, "Si_O_Si_bridges": 41, "oxygens_on_one_Si": 14, "O_O_bonds": 0}, "structure_from_the_learned_potentials": {"cell_angstrom": [10.5, 10.5, 30.0], "elements": "Si Si Si O Si O Si O O O O Si Si Si Si O O Si O Si Si O O Si O Si O O Si O O Si O Si O Si Si O Si Si Si O O O O O O O O Si O O O O Si O O O O O O O O O O O O O O O O O O Hf Hf O O O O O O O O O Hf O O O O O O O O Hf O O O Hf O Hf O O Hf O Hf Hf Hf O O O Hf O O Hf Hf O O Hf O O Hf Hf O O O Hf Hf O O Hf Hf O Hf O O O O Hf Hf O O Hf O O O O O O Ac Ac Ac O O Ac Ac Ac O O Ac O O O Ac O", "tags": "10111100011101110101110110100110100001000111000001010100100100000101011121111211211122212221211122121122112222222211222211212111121121211212122111111111111111111111", "positions_angstrom": [[2.765, 9.481, 13.322], [4.583, 10.281, 6.28], [2.514, 7.168, 11.55], [6.819, 8.35, 12.765], [10.491, 10.44, 10.515], [7.955, 3.604, 10.318], [7.96, 3.932, 8.666], [3.571, 0.845, 5.522], [2.392, 4.998, 7.784], [4.509, 4.867, 10.332], [6.006, 7.033, 9.811], [8.312, 5.718, 14.715], [2.43, 1.911, 6.039], [2.522, 1.23, 11.251], [4.534, 3.33, 10.461], [3.252, 0.514, 10.017], [4.439, 0.126, 7.883], [7.24, 2.41, 11.307], [9.932, 1.533, 7.538], [0.073, 8.539, 12.719], [7.839, 8.436, 14.021], [3.268, 8.576, 12.065], [4.771, 2.489, 9.061], [3.721, 9.4, 16.348], [3.2, 2.707, 11.334], [3.667, 1.329, 8.685], [3.631, 9.44, 14.671], [2.744, 3.464, 5.611], [8.448, 7.494, 6.837], [9.352, 7.98, 13.556], [2.829, 0.529, 12.705], [3.612, 7.319, 6.567], [5.7, 3.065, 11.628], [7.721, 10.218, 6.099], [0.664, 5.128, 5.918], [2.115, 6.365, 8.616], [6.062, 6.389, 8.306], [7.86, 2.271, 12.776], [2.249, 4.91, 6.159], [8.604, 1.15, 8.392], [9.87, 1.815, 5.935], [6.856, 0.998, 10.647], [0.552, 9.175, 9.67], [9.019, 7.799, 10.613], [9.361, 3.34, 5.597], [0.924, 1.578, 5.47], [7.606, 2.42, 8.207], [9.434, 7.773, 8.115], [8.337, 8.736, 5.797], [10.182, 7.726, 9.521], [4.711, 6.505, 7.446], [3.059, 6.083, 12.586], [7.852, 10.403, 7.711], [7.573, 7.203, 15.144], [9.651, 4.77, 6.341], [9.295, 4.494, 7.914], [0.612, 6.415, 9.244], [6.132, 10.405, 5.753], [3.072, 6.178, 5.511], [1.259, 9.065, 13.742], [4.128, 8.732, 5.981], [7.008, 7.414, 7.531], [8.808, 6.131, 6.007], [6.715, 4.896, 8.295], [2.352, 7.602, 7.577], [0.97, 1.189, 10.861], [8.712, 0.802, 5.355], [10.049, 9.9, 11.981], [2.51, 1.845, 7.666], [9.192, 0.571, 9.792], [9.894, 5.686, 15.14], [0.902, 7.446, 11.827], [8.671, 1.717, 24.571], [1.943, 7.707, 20.861], [6.976, 10.098, 20.749], [0.882, 6.992, 19.356], [4.739, 4.652, 14.254], [8.64, 3.468, 22.617], [8.95, 6.386, 18.21], [2.469, 3.055, 15.068], [0.986, 8.703, 24.645], [10.263, 8.538, 21.018], [7.477, 5.512, 20.555], [1.102, 5.203, 17.106], [4.795, 5.205, 23.101], [8.674, 8.71, 24.581], [8.638, 10.456, 22.625], [7.605, 0.894, 17.324], [5.915, 3.459, 22.805], [3.425, 1.71, 24.583], [8.644, 6.967, 22.616], [10.188, 1.746, 20.999], [0.67, 6.962, 22.816], [3.705, 3.152, 20.204], [5.828, 2.178, 15.897], [10.205, 5.236, 21.053], [3.426, 8.7, 24.571], [7.384, 6.958, 24.197], [0.125, 0.803, 18.396], [10.051, 5.214, 23.102], [5.946, 6.814, 18.293], [5.333, 8.705, 21.082], [7.379, 3.463, 24.197], [3.392, 6.939, 22.623], [5.758, 6.872, 20.239], [0.337, 10.47, 20.205], [10.051, 8.708, 23.114], [3.385, 10.462, 22.626], [3.386, 3.45, 22.617], [3.424, 5.196, 24.577], [10.051, 1.711, 23.109], [0.984, 1.711, 24.64], [0.981, 5.211, 24.635], [7.382, 10.46, 24.205], [2.472, 6.435, 18.149], [7.542, 8.099, 20.098], [0.663, 3.461, 22.819], [2.136, 10.457, 24.215], [6.235, 8.706, 24.629], [0.664, 10.458, 22.831], [6.866, 3.538, 20.783], [0.629, 3.535, 20.438], [6.23, 5.21, 24.626], [7.111, 3.276, 18.78], [8.671, 5.218, 24.568], [9.677, 4.787, 17.068], [5.393, 1.016, 17.549], [4.302, 2.647, 18.316], [5.118, 2.04, 21.014], [2.134, 6.953, 24.208], [9.153, 6.779, 20.176], [2.065, 2.036, 20.132], [4.794, 1.71, 23.107], [7.614, 1.657, 20.654], [6.232, 1.716, 24.63], [9.916, 2.859, 16.339], [8.759, 10.227, 19.597], [4.802, 8.704, 23.104], [8.659, 1.682, 18.849], [5.91, 10.46, 22.821], [5.998, 10.41, 19.093], [2.135, 3.457, 24.206], [5.916, 6.955, 22.806], [5.023, 4.832, 20.783], [3.371, 0.434, 16.872], [7.745, 5.328, 13.301], [2.227, 4.529, 19.57], [2.074, 9.507, 20.258], [4.432, 2.423, 13.992], [2.302, 5.374, 14.818], [7.058, 9.116, 10.422], [2.883, 6.861, 10.01], [2.877, 8.166, 16.959], [5.687, 5.86, 12.21], [8.242, 1.732, 15.045], [1.715, 2.317, 17.307], [7.91, 9.778, 14.894], [9.956, 3.475, 18.854], [7.466, 8.627, 17.494], [5.33, 9.522, 16.652], [3.614, 5.48, 16.827], [3.534, 7.001, 19.786], [5.742, 4.616, 17.104], [7.81, 4.687, 15.924]]}, "structure_after_r2SCAN": {"cell_angstrom": [10.5, 10.5, 30.0], "elements": "Si Si Si O Si O Si O O O O Si Si Si Si O O Si O Si Si O O Si O Si O O Si O O Si O Si O Si Si O Si Si Si O O O O O O O O Si O O O O Si O O O O O O O O O O O O O O O O O O Hf Hf O O O O O O O O O Hf O O O O O O O O Hf O O O Hf O Hf O O Hf O Hf Hf Hf O O O Hf O O Hf Hf O O Hf O O Hf Hf O O O Hf Hf O O Hf Hf O Hf O O O O Hf Hf O O Hf O O O O O O Ac Ac Ac O O Ac Ac Ac O O Ac O O O Ac O", "tags": "10111100011101110101110110100110100001000111000001010100100100000101011121111211211122212221211122121122112222222211222211212111121121211212122111111111111111111111", "positions_angstrom": [[2.878, 9.557, 13.229], [4.583, 10.281, 6.28], [2.711, 7.25, 11.486], [6.969, 8.265, 12.752], [10.55, 10.45, 10.465], [7.965, 3.618, 10.304], [7.96, 3.932, 8.666], [3.571, 0.845, 5.522], [2.392, 4.998, 7.784], [4.555, 4.914, 10.254], [6.046, 7.038, 9.796], [8.687, 5.604, 14.531], [2.43, 1.911, 6.039], [2.501, 1.318, 11.218], [4.52, 3.386, 10.41], [3.24, 0.543, 10.021], [4.439, 0.126, 7.883], [7.218, 2.384, 11.21], [9.932, 1.533, 7.538], [0.252, 8.514, 12.662], [8.042, 8.312, 13.959], [3.353, 8.737, 11.906], [4.771, 2.489, 9.061], [4.016, 9.372, 16.175], [3.172, 2.795, 11.263], [3.667, 1.329, 8.685], [3.854, 9.539, 14.498], [2.744, 3.464, 5.611], [8.448, 7.494, 6.837], [9.551, 7.887, 13.463], [2.809, 0.621, 12.664], [3.612, 7.319, 6.567], [5.698, 3.053, 11.542], [7.721, 10.218, 6.099], [0.664, 5.128, 5.918], [2.115, 6.365, 8.616], [6.062, 6.389, 8.306], [7.802, 2.171, 12.677], [2.249, 4.91, 6.159], [8.604, 1.15, 8.392], [9.87, 1.815, 5.935], [6.854, 1.018, 10.464], [0.606, 9.197, 9.593], [9.124, 7.818, 10.632], [9.361, 3.34, 5.597], [0.924, 1.578, 5.47], [7.606, 2.42, 8.207], [9.434, 7.773, 8.115], [8.337, 8.736, 5.797], [10.231, 7.748, 9.501], [4.711, 6.505, 7.446], [3.375, 6.259, 12.538], [7.852, 10.403, 7.711], [7.851, 7.028, 15.038], [9.651, 4.77, 6.341], [9.295, 4.494, 7.914], [0.622, 6.412, 9.234], [6.132, 10.405, 5.753], [3.072, 6.178, 5.511], [1.41, 9.069, 13.708], [4.128, 8.732, 5.981], [7.008, 7.414, 7.531], [8.808, 6.131, 6.007], [6.715, 4.896, 8.295], [2.352, 7.602, 7.577], [0.96, 1.264, 10.78], [8.712, 0.802, 5.355], [10.22, 9.892, 11.952], [2.51, 1.845, 7.666], [9.214, 0.542, 9.776], [10.254, 5.597, 14.998], [1.091, 7.435, 11.78], [9.176, 1.783, 24.386], [2.413, 7.779, 20.651], [7.422, 10.185, 20.499], [1.281, 7.045, 19.201], [5.02, 4.582, 14.175], [9.145, 3.534, 22.431], [9.337, 6.403, 18.065], [2.623, 2.997, 14.87], [1.491, 8.769, 24.459], [10.706, 8.606, 20.849], [7.946, 5.592, 20.43], [1.351, 5.156, 16.992], [5.3, 5.272, 22.916], [9.179, 8.776, 24.395], [9.143, 10.523, 22.439], [7.923, 0.876, 17.141], [6.42, 3.525, 22.619], [3.93, 1.776, 24.398], [9.148, 7.034, 22.43], [10.687, 1.795, 20.855], [1.175, 7.028, 22.63], [4.194, 3.181, 20.016], [6.128, 2.097, 15.702], [10.7, 5.315, 20.891], [3.931, 8.767, 24.386], [7.889, 7.025, 24.012], [0.617, 0.842, 18.234], [10.556, 5.28, 22.917], [6.346, 6.794, 18.114], [5.778, 8.75, 20.905], [7.884, 3.529, 24.012], [3.896, 7.005, 22.438], [6.196, 6.912, 20.04], [0.751, 10.521, 20.03], [10.556, 8.775, 22.929], [3.89, 10.528, 22.441], [3.891, 3.516, 22.432], [3.929, 5.263, 24.392], [10.556, 1.777, 22.924], [1.489, 1.778, 24.454], [1.486, 5.278, 24.45], [7.887, 10.527, 24.02], [2.809, 6.354, 17.999], [7.979, 8.16, 19.901], [1.168, 3.527, 22.633], [2.64, 10.523, 24.029], [6.74, 8.773, 24.443], [1.169, 10.525, 22.646], [7.365, 3.607, 20.504], [1.113, 3.591, 20.309], [6.735, 5.276, 24.441], [7.711, 3.492, 18.521], [9.176, 5.284, 24.382], [9.921, 4.737, 17.006], [5.724, 0.935, 17.335], [4.772, 2.623, 18.151], [5.617, 2.082, 20.834], [2.639, 7.019, 24.022], [9.594, 6.843, 20.015], [2.559, 2.1, 20.005], [5.299, 1.777, 22.922], [8.086, 1.735, 20.34], [6.737, 1.782, 24.445], [10.044, 2.686, 16.509], [9.206, 10.286, 19.355], [5.307, 8.771, 22.919], [9.157, 1.738, 18.477], [6.415, 10.526, 22.635], [6.387, 10.38, 18.89], [2.64, 3.523, 24.02], [6.421, 7.022, 22.621], [5.5, 4.88, 20.587], [3.69, 0.4, 16.741], [8.142, 5.266, 13.097], [2.696, 4.564, 19.383], [2.508, 9.568, 20.048], [4.638, 2.32, 13.858], [2.492, 5.349, 14.667], [7.121, 9.106, 10.412], [2.945, 6.872, 9.943], [3.211, 8.081, 16.714], [5.951, 5.779, 12.179], [8.512, 1.683, 14.893], [2.135, 2.422, 17.18], [8.159, 9.65, 14.837], [10.436, 3.543, 18.775], [7.846, 8.615, 17.313], [5.629, 9.46, 16.444], [3.846, 5.29, 16.71], [3.938, 7.032, 19.58], [6.061, 4.607, 16.79], [8.204, 4.509, 15.686]]}, "run_times": ["melt and quench of 2 cells with the learned potential PET-MAD, 64 runs (164 atoms): 2,915 to 5,634 s each on 4 vCPUs (AMD EPYC, Intel Xeon).", "r²SCAN relaxation, 128 runs (164 atoms): 361 to 2,056 s each on 16 vCPUs (AMD EPYC, Intel Xeon).", "HSE06 single point, 4 runs (164 atoms): 862 to 1,192 s each on 16 vCPUs (AMD EPYC)."]}